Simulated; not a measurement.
{"formula": "W3Mo", "space_group": "P2/m", "property": "relaxed structure and formation energy", "method": {"name": "r²SCAN", "program": "dft", "known_error": "On alloys and other crystals with few anions or none in our tests, it missed measured formation enthalpies by 0.05 eV per atom and volumes by 1.5% on average. Its competing phases and elements may have used one too. Put on one zero, their energies agreed within 0.13 meV per atom in nine of ten, but about one magnetic run in fifty ended in another state."}, "notes": ["A learned potential took the relaxation's first steps, and DFT finished it. No distortion of lower symmetry was looked for, except any that an order of spins or orbitals brings, so the crystal may be unstable against one.", "The values with spin–orbit coupling rest on a further run, with no atom moved. All the others leave it out.", "The hull is built from a list of measured and predicted phases of these elements, in the same method. Most of those were relaxed by a learned potential and then loosely by DFT, which in a few left the potential's cell as it was.", "In our tests the cohesive energies of 22 transition metals missed by 0.4 eV per atom on average, and a compound carries its elements' errors in proportion.", "The states at the Fermi level are averaged over about 0.1 eV.", "A label such as W1 counts that element's sites, in the structure's order.", "The formation energy is relative to bcc W and bcc Mo."], "caution": "Some of these results are doubtful; see the notes after them.", "structure": {"cell": {"a": 2.741, "b": 4.474, "c": 5.249, "beta": 100.05}, "sites": [["W", "1a", 0, 0, 0], ["W", "2n", 0.2518, 0.5, 0.7501], ["Mo", "1g", 0.5, 0, 0.5]], "relaxed_in": "r²SCAN", "before_relaxation": {"source": "a calculated one from the Alexandria database", "space_group": "P2/m", "cell": {"a": 2.749, "b": 4.495, "c": 5.282, "beta": 99.91}, "sites": [["W", "1a", 0, 0, 0], ["W", "2n", 0.2517, 0.5, 0.7501], ["Mo", "1g", 0.5, 0, 0.5]]}}, "values": {"formation_energy_eV_per_atom": 0.001, "energy_above_hull_meV_per_atom": 5, "cohesive_energy_eV_per_atom": 7.38, "band_gap_eV": 0.0, "states_at_fermi_level_per_eV_per_atom": 0.42, "unenhanced_sommerfeld_coefficient_mJ_per_K2_per_mol_of_atoms": 0.99, "density_g_per_cm3": 16.96, "volume_Å3_per_atom": 15.84, "magnetic_order": "none", "formation_energy_with_spin_orbit_eV_per_atom": 0.007, "band_gap_with_spin_orbit_eV": 0.0, "states_at_fermi_level_with_spin_orbit_per_eV_per_atom": 0.4, "dimensions_of_bonding": 3, "is_polar": false, "nearest_neighbours_Å": {"W–Mo": 2.74, "W–W": 2.74}, "neighbours": {"W1": "10 W (6 at 2.74 and 4 at 3.16 Å) and 4 Mo (2 at 2.74 and 2 at 3.17 Å)", "W2": "10 W (6 at 2.74, 3 at 3.16 and 1 at 3.17 Å) and 4 Mo (2 at 2.74 and 2 at 3.17 Å)", "Mo": "12 W (6 at 2.74 and 6 at 3.17 Å) and 2 Mo at 2.74 Å"}, "lowest_mixture_of_other_formulas": [{"formula": "W7Mo", "space_group": "R-3m", "share_of_atoms": 0.667, "formation_energy_eV_per_atom": -0.003, "structure_is_from": "Alexandria"}, {"formula": "WMo", "space_group": "Pm-3m", "share_of_atoms": 0.333, "formation_energy_eV_per_atom": -0.008, "structure_is_from": "OQMD"}], "energy_above_that_mixture_meV_per_atom": 5}, "notes_on_the_results": {"notes": ["Another structure of this formula, one from OQMD in space group Fm-3m, lies 2 meV per atom below the crystal, which counts as a tie, and has nearly the same volume.", "No lower state came from starting with parallel or opposed spins."]}, "run_times": {"relaxation_and_ground_state": ["The learned potential PET-MAD, first guess at the structure, which DFT may not use (4 atoms): 15 s on 4 vCPUs (Intel Xeon).", "r²SCAN single point, 11 runs: from 7 s (4 atoms, 160 k-points, spin-polarised) to 21 s (4 atoms, 500 k-points, spin-polarised, light settings) on 4 vCPUs, summing to 2.1 min.", "r²SCAN relaxation (4 atoms, 588 k-points, 5 steps): 17 s on 4 vCPUs (Intel Xeon).", "r²SCAN relaxation (4 atoms, 3,420 k-points, 6 steps): 20 s on 16 vCPUs (AMD EPYC).", "r²SCAN single point with band energies (4 atoms, 700 k-points, bands at 972 k-points): 9 s on 16 vCPUs (AMD EPYC).", "r²SCAN single point with density of states (4 atoms, 2,304 k-points): 7 s on 16 vCPUs (AMD EPYC).", "r²SCAN+SOC single point with density of states (4 atoms, 2,304 k-points): 22 s on 16 vCPUs (AMD EPYC).", "Together these used 26 vCPU-minutes."]}}